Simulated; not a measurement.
{"formula": "C4H10N4O6", "space_group": "P2_1/c", "property": "band gap under pressure", "method": {"name": "r²SCAN+rVV10, from cells of slightly less and more volume with the shape and atoms relaxed, at 0 K", "program": "dft", "known_error": "In our tests of r²SCAN on nine mostly stiff crystals without moments, the gap's dE/d ln V was on average 1.0 eV from the measured one and its dE/dP 7 meV per GPa, though a soft crystal's error per GPa can be many times that."}, "notes": ["Its molecules, chains or layers are only weakly bound to one another, so the modulus, and any slope per GPa, is rough.", "The remaining notes are on the crystal's structure and ground state.", "In a crystal of molecules, the gap in r²SCAN+rVV10 was typically 35 to 45% narrower than by G₀W₀ in our tests."], "caution": "Some of these results are doubtful; see the notes after them.", "structure": {"cell": {"a": 4.958, "b": 12.353, "c": 6.581, "beta": 94.47}, "sites": [["C", "4e", 0.1265, 0.0279, 0.0505], ["C", "4e", 0.2245, 0.6309, 0.1265], ["H", "4e", 0.0615, 0.2286, 0.5153], ["H", "4e", 0.1113, 0.0879, 0.5504], ["H", "4e", 0.3197, 0.7085, 0.6711], ["H", "4e", 0.4571, 0.4986, 0.7268], ["H", "4e", 0.4596, 0.197, 0.2057], ["O", "4e", 0.1646, 0.1249, 0.031], ["O", "4e", 0.2862, 0.5384, 0.655], ["O", "4e", 0.2921, 0.5337, 0.1692], ["N", "4e", -0.0051, 0.6512, 0.0142], ["N", "4e", 0.3806, 0.714, 0.1941]], "relaxed_in": "r²SCAN+rVV10", "starting_structure": "a measured one from the Crystallography Open Database"}, "values": {"gap_slope_with_pressure_meV_per_GPa": -32.3, "gap_slope_with_log_volume_eV": 0.55, "least_direct_gap_slope_with_log_volume_eV": 0.55, "hydrostatic_bulk_modulus_GPa": 16.9}, "ground_state": {"method": "r²SCAN+rVV10", "program": "dft", "energy_above_hull_meV_per_atom": 50, "band_gap_eV": 3.73, "magnetic_order": "none"}, "notes_on_the_results": {"notes": ["With 2% less and more volume (steps of 0.02 in ln V), and the shape and atoms relaxed, the pressure changes by +0.37 and −0.31 GPa, which is a bulk modulus of 16.9 GPa. Each 1% of volume changes a by 0.27%, b by 0.09% and c by 0.68%, and the angles too.", "The r²SCAN+rVV10 gap changes by −11 meV when squeezed and by +11 meV when stretched, so dE/d ln V is 0.55 eV and dE/dP is −32.3 meV per GPa.", "The gap stays direct, so the least direct gap has nearly the same slope.", "A slope of under 1 eV in the volume is within the method's error, so even its sign is unsure.", "The remaining notes are on the crystal's structure and ground state.", "Its volume ends 6% smaller than in the measured structure from which it began. The calculation leaves out thermal and zero-point expansion."]}, "run_times": {"this_property": ["r²SCAN+rVV10 relaxation in a fixed cell, 9 runs (48 atoms, 96 k-points): from 15 s (2 steps) to 73 s (8 steps) on 16 vCPUs (Intel Xeon), summing to 5.5 min.", "r²SCAN+rVV10 single point with band energies, 3 runs (48 atoms, 24 k-points, bands at 30 k-points): 10 to 12 s each on 16 vCPUs (Intel Xeon), summing to 33 s.", "Together these used 97 vCPU-minutes."]}}